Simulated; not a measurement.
{"formula": "KHgScCl6", "space_group": "P-31c", "property": "orbital make-up of the electronic states", "method": {"name": "r²SCAN+rVV10, with Löwdin's projections of the states", "program": "our DFT code", "known_error": "In our tests on 61 crystals, our DFT code and VASP agreed within 0.05 eV on a centre and 1 point on a share nine times in ten, but another choice of orbitals often changes a share by 10 to 60% of itself, and typically moves a centre by 0.1 eV, or by 0.3 for an early metal's d and 0.7 for a metal's p."}, "notes": ["Our DFT code projects the states on free atoms' orbitals, made orthogonal by Löwdin's method, and our own script averages over energy, so counts and shares are approximate.", "A shell's centre is the mean energy of the middle 80% of its filled states, over all its element's atoms, and its marks are the means around their 10% and 90% points. Its count includes its share of the bonds, so a formally empty shell has one too.", "Energies are from the valence-band top, and states are counted down to −17 eV. A shell may have gaps between its marks, so its centre is a mean and needn't be a level. Weight in a distant band can pull a mark far out, and the centre too.", "The shares of the highest filled and the lowest empty state are means over any states that are degenerate with them. Those within 0.3 eV can differ, since a flatter band nearby can outweigh that state.", "The d shell of Sc is wide enough to take in part of the neighbours' states, so its weight in the filled states can be too high.", "These states are calculated without spin–orbit coupling, which would split Hg 5d.", "The remaining notes are on the crystal's structure and ground state.", "The gap of a halide in r²SCAN+rVV10 is typically 25 to 35% too narrow, by our tests."], "caution": "Some of these results are doubtful; see the notes after them.", "values": {"filled_shells": {"K 3p": {"electrons_per_atom": 6.0, "centre_eV": -11.24, "lower_mark_eV": -11.3, "upper_mark_eV": -11.2}, "Hg 5d": {"electrons_per_atom": 10.0, "centre_eV": -4.93, "lower_mark_eV": -5.2, "upper_mark_eV": -3.0}, "Sc 3d": {"electrons_per_atom": 1.5, "centre_eV": null, "lower_mark_eV": null, "upper_mark_eV": -1.2}, "Cl 3p": {"electrons_per_atom": 5.6, "centre_eV": -1.5, "lower_mark_eV": -3.1, "upper_mark_eV": -0.3}}, "shares_within_0.3_eV_of_the_valence_band_top_percent": {"Cl 3p": 87, "Hg 5d": 11, "the rest": 1}, "shares_within_0.3_eV_of_the_conduction_band_bottom_percent": {"Sc 3d": 33, "Cl 3p": 20, "the rest": 48}, "shares_of_the_highest_filled_state_percent": {"Cl 3p": 88, "Hg 5d": 11, "the rest": 1}, "shares_of_the_lowest_empty_state_percent": {"Sc 3d": 28, "Cl 3p": 16, "the rest": 56}}, "structure": {"cell": {"a": 6.732, "c": 13.061}, "sites": [["K", "2b", 0, 0, 0], ["Hg", "2c", "1/3", "2/3", 0.25], ["Sc", "2d", "2/3", "1/3", 0.25], ["Cl", "12i", 0.02, 0.3815, 0.6376]], "relaxed_in": "r²SCAN+rVV10", "starting_structure": "a calculated one from the Alexandria database"}, "ground_state": {"method": "r²SCAN+rVV10", "program": "our DFT code", "energy_above_hull_meV_per_atom": 26, "magnetic_order": "none"}, "notes_on_the_results": {"notes": ["Part of Sc 3d lies far down, among the s bands, which pull its lower mark down to −11.3 eV, and can pull its centre too, which comes out at −2.70 eV, so neither is given as a value.", "The highest energy at which K 3p holds most of the states is −11.18 eV, and the next band begins 5.95 eV above that.", "The rest of the states lies in shells that aren't named, such as most elements' outer s, or in no orbital, as between the atoms. At the conduction-band bottom it is so large that the named shells are a poor description. Most metals' empty p shells aren't projected on, so their neighbours' counts and shares take in part of that weight."]}, "run_times": {"this_property": ["Our DFT code, r²SCAN+rVV10 single point with density of states (18 atoms, 75 k-points, 500-point k-mesh for the density of states): 94 s on 16 vCPUs (Intel Xeon)."]}}